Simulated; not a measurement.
{"formula": "BaSr4Pd", "space_group": "C2/m", "property": "Bader charges", "method": {"name": "r²SCAN, with Bader's analysis of the density", "program": "our DFT code", "known_error": "In our tests on over 100 crystals, our DFT code's and VASP's mean charges of an element differed by 0.01 e in the median, and by about 0.3 e at most, in perchlorates, where our DFT code's match a calculation with all the electrons."}, "notes": ["Sites are numbered by element in the order of the structure's list, and are given only where an element's atoms differ by 0.05 e or more.", "A Bader charge is not an oxidation state: in a salt it's usually smaller, and in an alloy it also counts how the atoms share the space.", "Our own script averages the atoms' charges, and gives any maximum of the density on a bond between two like atoms of a non-metal or metalloid to those atoms.", "The remaining notes are on the crystal's structure and ground state.", "r²SCAN can give a metal moments that are too large, or that the real one lacks, and can choose the wrong order."], "caution": "Some of these results are doubtful; see the notes after them.", "structure": {"cell": {"a": 20.28, "b": 8.363, "c": 7.25, "beta": 106.86}, "sites": [["Ba", "4i", 0.1992, 0, 0.1811], ["Sr", "4g", 0, 0.257, 0], ["Sr", "4i", 0.3243, 0, 0.7863], ["Sr", "8j", 0.1041, 0.2563, 0.6152], ["Pd", "4i", 0.4797, 0, 0.6695]], "relaxed_in": "r²SCAN", "starting_structure": "a calculated one from the Alexandria database"}, "values": {"mean_charges_e": null}, "ground_state": {"method": "r²SCAN", "program": "our DFT code", "energy_above_hull_meV_per_atom": 47, "magnetic_order": "ferromagnetic", "kind_of_order_is_decided_in_this_method": false}, "notes_on_the_results": {"notes": ["A run for this analysis departs from the ground state's: a moment differs by 0.19 μB. So one of the two isn't converged, or they are in different states. For that reason its figures, which follow, don't count as the crystal's values.", "Bader charges, in e, as each element's mean: Ba +0.23, Sr +0.49 and Pd −2.19.", "Where an element's atoms differ, their charges by site are: Sr1 +0.61, Sr2 +0.08 and Sr3 +0.63.", "The atoms' regions have mean volumes, in Å³, of: Ba 59.4, Sr 46.1 and Pd 50.2.", "The remaining notes are on the crystal's structure and ground state.", "Another structure of this formula, one from Alexandria in space group C2/c, lies 36 meV per atom below the crystal.", "The magnetic order is undecided, since no order with opposed spins was tried."]}, "run_times": {"this_property": ["Our DFT code, r²SCAN single point with Bader charges (12 atoms, 160 k-points, spin-polarised): 16 min on 16 vCPUs (Intel Xeon)."]}}